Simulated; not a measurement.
{"formula": "Na3CeF7", "space_group": "Cm", "property": "orbital make-up of the electronic states", "method": {"name": "r²SCAN, with Löwdin's projections of the states", "program": "our DFT code", "known_error": "In our tests on 61 crystals, our DFT code and VASP agreed within 0.05 eV on a centre and 1 point on a share nine times in ten, but another choice of orbitals often changes a share by 10 to 60% of itself, and typically moves a centre by 0.1 eV, or by 0.3 for an early metal's d and 0.7 for a metal's p."}, "notes": ["Our DFT code projects the states on free atoms' orbitals, made orthogonal by Löwdin's method, and our own script averages over energy, so counts and shares are approximate.", "A shell's centre is the mean energy of the middle 80% of its filled states, over all its element's atoms, and its marks are the means around their 10% and 90% points. Its count includes its share of the bonds, so a formally empty shell has one too.", "What a shell has below the lowest energy that is counted, as in the 2s bands of N, O and F, is left out, so its count can be short.", "Energies are from the valence-band top, and states are counted down to −12 eV. A shell may have gaps between its marks, so its centre is a mean and needn't be a level. Weight in a distant band can pull a mark far out, and the centre too.", "The shares of the highest filled and the lowest empty state are means over any states that are degenerate with them. Those within 0.3 eV can differ, since a flatter band nearby can outweigh that state.", "The rest of the states lies in shells that aren't named, such as most elements' outer s, or in no orbital, as between the atoms. Most metals' empty p shells aren't projected on, so their neighbours' counts and shares take in part of that weight.", "The d shell of Ce is wide enough to take in part of the neighbours' states, so its weight in the filled states can be too high.", "These states are calculated without spin–orbit coupling, which would split Ce 4f.", "The remaining notes are on the crystal's structure and ground state.", "The gap of a halide in r²SCAN is typically 25 to 35% too narrow, by our tests."], "structure": {"cell": {"a": 8.163, "b": 7.467, "c": 6.902, "beta": 128.79}, "sites": [["Na", "2a", 0, 0, 0], ["Na", "4b", -0.0077, 0.2746, 0.5593], ["Ce", "2a", 0.4547, 0, 0.0035], ["F", "2a", 0.1026, 0, 0.7608], ["F", "2a", 0.3926, 0, 0.2763], ["F", "2a", 0.6548, 0, 0.8825], ["F", "4b", 0.1468, 0.2761, 0.2444], ["F", "4b", 0.3402, 0.2354, 0.7524]], "relaxed_in": "r²SCAN", "starting_structure": "a calculated one from the Materials Project"}, "values": {"filled_shells": {"Ce 5d": {"electrons_per_atom": 1.2, "centre_eV": -2.02, "lower_mark_eV": -2.3, "upper_mark_eV": -1.4}, "Ce 4f": {"electrons_per_atom": 0.8, "centre_eV": -0.97, "lower_mark_eV": -1.7, "upper_mark_eV": -0.2}, "F 2p": {"electrons_per_atom": 5.6, "centre_eV": -1.03, "lower_mark_eV": -2.1, "upper_mark_eV": -0.2}}, "shares_within_0.3_eV_of_the_valence_band_top_percent": {"F 2p": 96, "Ce 4f": 2, "the rest": 2}, "shares_within_0.3_eV_of_the_conduction_band_bottom_percent": {"Ce 4f": 95, "F 2p": 4, "the rest": 1}, "shares_of_the_highest_filled_state_percent": {"F 2p": 99}, "shares_of_the_lowest_empty_state_percent": {"Ce 4f": 97, "F 2p": 3, "the rest": 1}}, "ground_state": {"method": "r²SCAN", "program": "our DFT code", "energy_above_hull_meV_per_atom": 25, "magnetic_order": "none"}, "run_times": {"this_property": ["Our DFT code, r²SCAN single point with density of states (11 atoms, 5×5×5 k-mesh, 12×12×12 k-mesh for the density of states): 59 s on 16 vCPUs (Intel Xeon)."]}}